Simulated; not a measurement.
{"series": "On fluorinated rutile SnO₂(110), with 9.3 F per nm², one Sn atom takes one acac after another", "what_changes": "their number", "about": "These values are gathered from the members' own records, and the series may have further members that aren't given here. A pair of members is compared in the methods that have both. The methods disagree on it if two put it in opposite orders, each by more than any stated margin, and it's otherwise too close to tell if one is within that margin. Signs are counted likewise. A percentage is null where the mean size is within the margin. Agreement between methods doesn't show that they're right.", "quantities": [{"quantity": "the energy to take up the last ligand from its acid, in eV", "methods_and_checks": ["A model of a step in thermal atomic layer etching. Materials and reagents are varied systematically, so this pair needn't be a known or workable etch. Each value is the energy of its equation's right side less the left, so a large positive one is a very unfavourable step. What isn't in square brackets is a gas. Each gas is the one written molecule, though some would condense or form dimers, as those of Al and Ga do strongly. Plane-wave PAW DFT, with no zero-point terms. Learned potentials proposed the structures, r²SCAN+rVV10 converged them, and any other method is a single point on those. RPBE has no dispersion term, so can put a state that dispersion binds, as it does a large adsorbed molecule, far too high. This sort missed our check against the temperatures at which chlorosilanes and TiCl₄ begin to etch fluoride powders, which tests only an order. Over 17 cases, the energy of an atom's whole removal from one flat face in r²SCAN+rVV10 put 28 of 38 like pairs (74%) in the measured order, where the mark was 75% and chance gives 50%. Those cases rest on seven slabs, and no other ligand or sort of surface was tested. With two or more ligands on the atom, one search alone can miss a far lower form. "], "members": [{"member": "1", "note": "[surface] + Hacac → [Sn with 1 acac] + HF. acac is acetylacetonate. Its own record lists a doubt.", "r²SCAN+rVV10": 0.04, "HSE06-D3(BJ)": 0.05, "rev-vdW-DF2": 0.17}, {"member": "2", "note": "[Sn with 1 acac] + Hacac → [Sn with 2 acac] + HF. With 2 acac, 2 of the surface's own O have changed site. That state's energy includes this, on which the methods can differ much. With 2 acac, the Sn atom has moved 2.1 Å from its site, and is already partly removed. acac is acetylacetonate. Its own record lists a doubt.", "r²SCAN+rVV10": 0.33, "HSE06-D3(BJ)": 0.23, "rev-vdW-DF2": 0.21, "RPBE": 0.59}, {"member": "3", "note": "[Sn with 2 acac] + Hacac → [Sn with 3 acac] + HF. With 2 acac, 2 of the surface's own O have changed site. That state's energy includes this, on which the methods can differ much. With 2 acac, the Sn atom has moved 2.1 Å from its site, and is already partly removed. With 3 acac, 2 of the surface's own O have changed site. That state's energy includes this, on which the methods can differ much. With 3 acac, the Sn atom has moved 6.3 Å from its site, and is already partly removed. acac is acetylacetonate. By a learned potential, the surface with 3 acac on its Sn atom and 3 F fewer is metastable by about 0.4 eV. Its own record lists a doubt.", "r²SCAN+rVV10": 0.4, "HSE06-D3(BJ)": 0.37, "rev-vdW-DF2": 0.44, "RPBE": 1.14, "ωB97M-V": 0.25}, {"member": "4", "note": "[Sn with 3 acac] + Hacac → [Sn with 4 acac] + HF. With 3 acac, 2 of the surface's own O have changed site. That state's energy includes this, on which the methods can differ much. With 3 acac, the Sn atom has moved 6.3 Å from its site, and is already partly removed. With 4 acac, 2 of the surface's own O have changed site. That state's energy includes this, on which the methods can differ much. With 4 acac, the Sn atom has moved 6.3 Å from its site, and is already partly removed. acac is acetylacetonate. By a learned potential, the surface with 3 acac on its Sn atom and 3 F fewer is metastable by about 0.4 eV. Its own record lists a doubt.", "r²SCAN+rVV10": 0.87, "HSE06-D3(BJ)": 0.77, "rev-vdW-DF2": 0.95}]}, {"quantity": "the energy for the atom to leave with its ligands, in eV", "methods_and_checks": ["A model of a step in thermal atomic layer etching. Materials and reagents are varied systematically, so this pair needn't be a known or workable etch. Each value is the energy of its equation's right side less the left, so a large positive one is a very unfavourable step. What isn't in square brackets is a gas. Each gas is the one written molecule, though some would condense or form dimers, as those of Al and Ga do strongly. Plane-wave PAW DFT, with no zero-point terms. Learned potentials proposed the structures, r²SCAN+rVV10 converged them, and any other method is a single point on those. RPBE has no dispersion term, so can put a state that dispersion binds, as it does a large adsorbed molecule, far too high. This sort missed our check against the temperatures at which chlorosilanes and TiCl₄ begin to etch fluoride powders, which tests only an order. Over 17 cases, the energy of an atom's whole removal from one flat face in r²SCAN+rVV10 put 28 of 38 like pairs (74%) in the measured order, where the mark was 75% and chance gives 50%. Those cases rest on seven slabs, and no other ligand or sort of surface was tested. With two or more ligands on the atom, one search alone can miss a far lower form. "], "members": [{"member": "1", "note": "[Sn with 1 acac] → [vacancy] + SnF₃(acac). Its own record lists a doubt.", "r²SCAN+rVV10": 5.4, "HSE06-D3(BJ)": 5.22, "rev-vdW-DF2": 4.16, "RPBE": 1.35}, {"member": "2", "note": "[Sn with 2 acac] → [vacancy] + SnF₂(acac)₂. With 2 acac, 2 of the surface's own O have changed site. That state's energy includes this, on which the methods can differ much. With 2 acac, the Sn atom has moved 2.1 Å from its site, and is already partly removed. Its own record lists a doubt.", "r²SCAN+rVV10": 4.54, "HSE06-D3(BJ)": 4.53, "rev-vdW-DF2": 3.56, "RPBE": 0.65, "ωB97M-V": 4.76}, {"member": "3", "note": "[Sn with 3 acac] → [vacancy] + SnF(acac)₃. With 3 acac, 2 of the surface's own O have changed site. That state's energy includes this, on which the methods can differ much. With 3 acac, the Sn atom has moved 6.3 Å from its site, and is already partly removed. By a learned potential, the surface with 3 acac on its Sn atom and 3 F fewer is metastable by about 0.4 eV. Its own record lists a doubt.", "r²SCAN+rVV10": 4.83, "HSE06-D3(BJ)": 4.9, "rev-vdW-DF2": 3.84, "RPBE": 0.63, "ωB97M-V": 5.13}, {"member": "4", "note": "[Sn with 4 acac] → [vacancy] + Sn(acac)₄. With 4 acac, 2 of the surface's own O have changed site. That state's energy includes this, on which the methods can differ much. With 4 acac, the Sn atom has moved 6.3 Å from its site, and is already partly removed. Its own record lists a doubt.", "r²SCAN+rVV10": 4.55, "HSE06-D3(BJ)": 4.79, "rev-vdW-DF2": 3.52}]}, {"quantity": "the energy of the whole removal from this site, in eV", "methods_and_checks": ["A model of a step in thermal atomic layer etching. Materials and reagents are varied systematically, so this pair needn't be a known or workable etch. Each value is the energy of its equation's right side less the left, so a large positive one is a very unfavourable step. What isn't in square brackets is a gas. Each gas is the one written molecule, though some would condense or form dimers, as those of Al and Ga do strongly. Plane-wave PAW DFT, with no zero-point terms. Learned potentials proposed the structures, r²SCAN+rVV10 converged them, and any other method is a single point on those. RPBE has no dispersion term, so can put a state that dispersion binds, as it does a large adsorbed molecule, far too high. This sort missed our check against the temperatures at which chlorosilanes and TiCl₄ begin to etch fluoride powders, which tests only an order. Over 17 cases, the energy of an atom's whole removal from one flat face in r²SCAN+rVV10 put 28 of 38 like pairs (74%) in the measured order, where the mark was 75% and chance gives 50%. Those cases rest on seven slabs, and no other ligand or sort of surface was tested. With two or more ligands on the atom, one search alone can miss a far lower form. "], "members": [{"member": "1", "note": "[surface] + Hacac → [vacancy] + SnF₃(acac) + HF. Its own record lists a doubt.", "r²SCAN+rVV10": 5.44, "HSE06-D3(BJ)": 5.27, "rev-vdW-DF2": 4.32, "RPBE": 2.53, "ωB97M-V": 5.47}, {"member": "2", "note": "[surface] + 2 Hacac → [vacancy] + SnF₂(acac)₂ + 2 HF. Its own record lists a doubt.", "r²SCAN+rVV10": 4.91, "HSE06-D3(BJ)": 4.81, "rev-vdW-DF2": 3.93, "RPBE": 2.42, "ωB97M-V": 4.92}, {"member": "3", "note": "[surface] + 3 Hacac → [vacancy] + SnF(acac)₃ + 3 HF. Its own record lists a doubt.", "r²SCAN+rVV10": 5.6, "HSE06-D3(BJ)": 5.55, "rev-vdW-DF2": 4.66, "RPBE": 3.53, "ωB97M-V": 5.54}, {"member": "4", "note": "[surface] + 4 Hacac → [vacancy] + Sn(acac)₄ + 4 HF. Its own record lists a doubt.", "r²SCAN+rVV10": 6.19, "HSE06-D3(BJ)": 6.22, "rev-vdW-DF2": 5.28, "RPBE": 4.82, "ωB97M-V": 6.04}], "agreement": {"margin": 0.03, "all methods but RPBE": {"on_each_member's_sign": {"agree": 4, "disagree": 0}, "on_each_pair's_order": {"agree": 6, "disagree": 0}}, "all methods": {"on_each_member's_sign": {"agree": 4, "disagree": 0}, "on_each_pair's_order": {"agree": 6, "disagree": 0}}, "HSE06-D3(BJ) against r²SCAN+rVV10": {"on_each_member's_sign": {"agree": 4, "disagree": 0}, "on_each_pair's_order": {"agree": 6, "disagree": 0}, "mean_difference": -0.0725, "mean_absolute_difference_as_percent_of_the_mean_size": 1.6, "mean_absolute_difference_in_changes_between_members_as_percent_of_their_mean_size": 16.3}, "rev-vdW-DF2 against r²SCAN+rVV10": {"on_each_member's_sign": {"agree": 4, "disagree": 0}, "on_each_pair's_order": {"agree": 6, "disagree": 0}, "mean_difference": -0.987, "mean_absolute_difference_as_percent_of_the_mean_size": 17.8, "mean_absolute_difference_in_changes_between_members_as_percent_of_their_mean_size": 16.8}, "ωB97M-V against r²SCAN+rVV10": {"on_each_member's_sign": {"agree": 4, "disagree": 0}, "on_each_pair's_order": {"agree": 6, "disagree": 0}, "mean_difference": -0.0425, "mean_absolute_difference_as_percent_of_the_mean_size": 1.1, "mean_absolute_difference_in_changes_between_members_as_percent_of_their_mean_size": 15.2}, "RPBE against r²SCAN+rVV10": {"on_each_member's_sign": {"agree": 4, "disagree": 0}, "on_each_pair's_order": {"agree": 6, "disagree": 0}, "mean_difference": -2.21, "mean_absolute_difference_as_percent_of_the_mean_size": 39.9, "mean_absolute_difference_in_changes_between_members_as_percent_of_their_mean_size": 126.0}}}, {"quantity": "the energy to take up the last ligand from another reagent, in eV", "methods_and_checks": ["A model of a step in thermal atomic layer etching. Materials and reagents are varied systematically, so this pair needn't be a known or workable etch. Each value is the energy of its equation's right side less the left, so a large positive one is a very unfavourable step. What isn't in square brackets is a gas. Each gas is the one written molecule, though some would condense or form dimers, as those of Al and Ga do strongly. Plane-wave PAW DFT, with no zero-point terms. Learned potentials proposed the structures, r²SCAN+rVV10 converged them, and any other method is a single point on those. RPBE has no dispersion term, so can put a state that dispersion binds, as it does a large adsorbed molecule, far too high. This sort missed our check against the temperatures at which chlorosilanes and TiCl₄ begin to etch fluoride powders, which tests only an order. Over 17 cases, the energy of an atom's whole removal from one flat face in r²SCAN+rVV10 put 28 of 38 like pairs (74%) in the measured order, where the mark was 75% and chance gives 50%. Those cases rest on seven slabs, and no other ligand or sort of surface was tested. With two or more ligands on the atom, one search alone can miss a far lower form. "], "members": [{"member": "1", "note": "[surface] + Sn(acac)₂ → [Sn with 1 acac] + SnF(acac). Its own record lists a doubt.", "r²SCAN+rVV10": -0.19, "HSE06-D3(BJ)": -0.18, "rev-vdW-DF2": -0.1}, {"member": "2", "note": "[Sn with 1 acac] + Sn(acac)₂ → [Sn with 2 acac] + SnF(acac). With 2 acac, 2 of the surface's own O have changed site. That state's energy includes this, on which the methods can differ much. With 2 acac, the Sn atom has moved 2.1 Å from its site, and is already partly removed. Its own record lists a doubt.", "r²SCAN+rVV10": 0.1, "HSE06-D3(BJ)": 0.0, "rev-vdW-DF2": -0.05, "RPBE": 0.02}, {"member": "3", "note": "[Sn with 2 acac] + Sn(acac)₂ → [Sn with 3 acac] + SnF(acac). With 2 acac, 2 of the surface's own O have changed site. That state's energy includes this, on which the methods can differ much. With 2 acac, the Sn atom has moved 2.1 Å from its site, and is already partly removed. With 3 acac, 2 of the surface's own O have changed site. That state's energy includes this, on which the methods can differ much. With 3 acac, the Sn atom has moved 6.3 Å from its site, and is already partly removed. By a learned potential, the surface with 3 acac on its Sn atom and 3 F fewer is metastable by about 0.4 eV. Its own record lists a doubt.", "r²SCAN+rVV10": 0.17, "HSE06-D3(BJ)": 0.14, "rev-vdW-DF2": 0.18, "RPBE": 0.57, "ωB97M-V": 0.1}, {"member": "4", "note": "[Sn with 3 acac] + Sn(acac)₂ → [Sn with 4 acac] + SnF(acac). With 3 acac, 2 of the surface's own O have changed site. That state's energy includes this, on which the methods can differ much. With 3 acac, the Sn atom has moved 6.3 Å from its site, and is already partly removed. With 4 acac, 2 of the surface's own O have changed site. That state's energy includes this, on which the methods can differ much. With 4 acac, the Sn atom has moved 6.3 Å from its site, and is already partly removed. By a learned potential, the surface with 3 acac on its Sn atom and 3 F fewer is metastable by about 0.4 eV. Its own record lists a doubt.", "r²SCAN+rVV10": 0.65, "HSE06-D3(BJ)": 0.55, "rev-vdW-DF2": 0.69}]}, {"quantity": "the energy of the whole removal from this site by that reagent, in eV", "methods_and_checks": ["A model of a step in thermal atomic layer etching. Materials and reagents are varied systematically, so this pair needn't be a known or workable etch. Each value is the energy of its equation's right side less the left, so a large positive one is a very unfavourable step. What isn't in square brackets is a gas. Each gas is the one written molecule, though some would condense or form dimers, as those of Al and Ga do strongly. Plane-wave PAW DFT, with no zero-point terms. Learned potentials proposed the structures, r²SCAN+rVV10 converged them, and any other method is a single point on those. RPBE has no dispersion term, so can put a state that dispersion binds, as it does a large adsorbed molecule, far too high. This sort missed our check against the temperatures at which chlorosilanes and TiCl₄ begin to etch fluoride powders, which tests only an order. Over 17 cases, the energy of an atom's whole removal from one flat face in r²SCAN+rVV10 put 28 of 38 like pairs (74%) in the measured order, where the mark was 75% and chance gives 50%. Those cases rest on seven slabs, and no other ligand or sort of surface was tested. With two or more ligands on the atom, one search alone can miss a far lower form. "], "members": [{"member": "1", "note": "[surface] + Sn(acac)₂ → [vacancy] + SnF₃(acac) + SnF(acac). Its own record lists a doubt.", "r²SCAN+rVV10": 5.21, "HSE06-D3(BJ)": 5.04, "rev-vdW-DF2": 4.06, "RPBE": 1.96, "ωB97M-V": 5.32}, {"member": "2", "note": "[surface] + 2 Sn(acac)₂ → [vacancy] + SnF₂(acac)₂ + 2 SnF(acac). Its own record lists a doubt.", "r²SCAN+rVV10": 4.45, "HSE06-D3(BJ)": 4.35, "rev-vdW-DF2": 3.41, "RPBE": 1.29, "ωB97M-V": 4.62}, {"member": "3", "note": "[surface] + 3 Sn(acac)₂ → [vacancy] + SnF(acac)₃ + 3 SnF(acac). Its own record lists a doubt.", "r²SCAN+rVV10": 4.91, "HSE06-D3(BJ)": 4.86, "rev-vdW-DF2": 3.87, "RPBE": 1.83, "ωB97M-V": 5.09}, {"member": "4", "note": "[surface] + 4 Sn(acac)₂ → [vacancy] + Sn(acac)₄ + 4 SnF(acac). Its own record lists a doubt.", "r²SCAN+rVV10": 5.27, "HSE06-D3(BJ)": 5.3, "rev-vdW-DF2": 4.23, "RPBE": 2.55, "ωB97M-V": 5.45}], "agreement": {"margin": 0.03, "all methods but RPBE": {"on_each_member's_sign": {"agree": 4, "disagree": 0}, "on_each_pair's_order": {"agree": 6, "disagree": 0}}, "all methods": {"on_each_member's_sign": {"agree": 4, "disagree": 0}, "on_each_pair's_order": {"agree": 6, "disagree": 0}}, "HSE06-D3(BJ) against r²SCAN+rVV10": {"on_each_member's_sign": {"agree": 4, "disagree": 0}, "on_each_pair's_order": {"agree": 6, "disagree": 0}, "mean_difference": -0.0725, "mean_absolute_difference_as_percent_of_the_mean_size": 1.8, "mean_absolute_difference_in_changes_between_members_as_percent_of_their_mean_size": 23.6}, "rev-vdW-DF2 against r²SCAN+rVV10": {"on_each_member's_sign": {"agree": 4, "disagree": 0}, "on_each_pair's_order": {"agree": 6, "disagree": 0}, "mean_difference": -1.07, "mean_absolute_difference_as_percent_of_the_mean_size": 21.5, "mean_absolute_difference_in_changes_between_members_as_percent_of_their_mean_size": 12.0}, "ωB97M-V against r²SCAN+rVV10": {"on_each_member's_sign": {"agree": 4, "disagree": 0}, "on_each_pair's_order": {"agree": 6, "disagree": 0}, "mean_difference": 0.16, "mean_absolute_difference_as_percent_of_the_mean_size": 3.2, "mean_absolute_difference_in_changes_between_members_as_percent_of_their_mean_size": 8.0}, "RPBE against r²SCAN+rVV10": {"on_each_member's_sign": {"agree": 4, "disagree": 0}, "on_each_pair's_order": {"agree": 6, "disagree": 0}, "mean_difference": -3.05, "mean_absolute_difference_as_percent_of_the_mean_size": 61.5, "mean_absolute_difference_in_changes_between_members_as_percent_of_their_mean_size": 60.5}}}]}